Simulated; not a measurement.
{"formula": "InPuF6", "space_group": "Fm-3m", "property": "magnetic ground state among collinear orders", "method": {"name": "r²SCAN+U (U = 1 eV on Pu)", "program": "dft", "known_error": "Our tests don't give its error for the magnetic order of a compound of Np or Pu, and it can choose the wrong order, or give one to a crystal that really has none."}, "notes": ["The moments are spins alone, and a site's is that within a sphere whose radius is about 0.4 of its atom's shortest bond.", "The values with spin–orbit coupling rest on a further run, with no atom moved and the spins started along c. All the others leave it out. A small change in an actinide's spin doesn't show that the coupling matters little.", "The moments on plutonium are the spins alone, without the orbital moment, which opposes the spin and is usually as large or larger. The real moments on plutonium, and their order, may be quite different, or they may vanish. With five 5f electrons plutonium's real moment is about 1 μB at most, and with six it is zero, so a larger spin here doesn't mean a larger real moment.", "With spin–orbit coupling a gap in r²SCAN+U is usually too narrow, so it needn't be nearer the real one than the gap without."], "caution": "Some of these results are doubtful; see the notes after them.", "structure": {"cell": {"a": 8.738}, "sites": [["In", "4a", 0, 0, 0], ["Pu", "4b", 0.5, 0.5, 0.5], ["F", "24e", 0.2375, 0, 0]], "relaxed_in": "r²SCAN+U (U = 1 eV on Pu)", "starting_structure": "a calculated one from the Alexandria database"}, "values": {"magnetic_order": "ferromagnetic", "kind_of_order_is_decided_in_this_method": false, "net_moment_μB_per_formula_unit": 5.0, "magnetisation_T": 0.35, "site_moments_μB": {"Pu": 4.39}, "with_spin_orbit": {"sizes_of_spin_moments_μB": {"Pu": 4.24}, "net_spin_moment_μB_per_formula_unit": 4.85}, "without_it_on_the_same_k_points": {"sizes_of_spin_moments_μB": {"Pu": 4.39}, "net_spin_moment_μB_per_formula_unit": 5.0}, "list_of_orders": [{"order": "parallel spins", "energy_meV_per_magnetic_atom": 0}, {"order": "spins opposed in all of the Pu–Pu pairs at 6.17 Å and half at 6.19 Å", "energy_meV_per_magnetic_atom": 0.3}, {"order": "spins opposed in half of the Pu–Pu pairs at 6.17 Å and half at 6.19 Å", "energy_meV_per_magnetic_atom": 0.4}, {"order": "spins opposed in none of the Pu–Pu pairs at 6.17 Å and all at 6.19 Å", "energy_meV_per_magnetic_atom": 0.7}]}, "ground_state": {"method": "r²SCAN+U", "program": "dft", "energy_above_hull_meV_per_atom": 98}, "notes_on_the_results": {"notes": ["By their coarse meshes of k-points, the list's energies can be several meV off.", "The lowest orders that were compared lie within 1 meV per magnetic atom of each other, so in this method the crystal would order only below about 10 K, if at all, unless other pairs of spins couple more strongly.", "The magnetic order is undecided, since the lowest states are too close to rank with confidence. One of them has opposed spins and no net moment, and the values are for another.", "This is the lowest state found from four collinear starts. The list's distances and energies, per Pu, are from rougher runs with fewer k-points, on the structure relaxed from parallel spins. With the full k-points, and relaxed only where that promised a gain, the best other state lies 0.5 meV per Pu higher. The gap depends on the order: in r²SCAN+U and on the same k-points, another state, with opposed spins and no net moment, has a gap that is 0.08 eV wider.", "An order of the f orbitals strains the crystal by up to 0.4% and shifts atoms by up to 0.02 Å, which is averaged out in the structure that is given. Before that averaging, Pu has 6 F (4 at 2.28 and 2 at 2.32 Å).", "The electrons with a U may settle in several states, and this is the lowest that a search found in this cell. The orbitals with a U have less symmetry than the starting structure, and the atoms were free to follow. A run that starts from free atoms' orbitals, with high parallel spins, ends instead in a metal. That lies 104 meV per atom above the lowest state that a search of the orbitals finds, with both on a starting guess that a learned potential had relaxed and DFT hadn't."]}}